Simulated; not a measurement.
{"film": "amorphous Nb₂O₅", "guest": "Fe", "charge": "+3", "method": "Plane-wave PAW DFT in our DFT code, at Γ, in fixed periodic cells with one added atom of the guest. Many starts were proposed by a learned potential, and r²SCAN found every structure here, with a cutoff of 330 eV, coarse grids and a held total spin. Energies are single points at those structures, with a free spin and the program's search for lower electronic states, in r²SCAN, r²SCAN+rVV10 and PBEsol at 570 eV, and in HSE06 and DD-PBE0 at 510 eV. (The cutoffs are smooth, and the program's warnings quote their upper ends, 10% higher.) Another method may prefer another site, spin or path than r²SCAN's. DD-PBE0 is PBE0 with 1/ε∞ of exact exchange, here 0.21. A full shell with a wide gap was tested for a magnetic state only in r²SCAN. There is no spin–orbit coupling, and no thermal or zero-point term. A cell's highest filled and lowest empty Kohn–Sham levels are given where they lie at the guest, shifted for its images, which can put them outside the gap.", "cells": "The film is modelled by 6 periodic cells, with no surface, which were chosen from 8 for a low energy and a wide gap. First the learned potential PET-MAD-S 1.6 quenched them from the melt at a median rate of about 60 K/ps, with springs to keep hot anions from pairing. r²SCAN, in an earlier build of our DFT code, then aged each by keeping whichever of over 100 local disturbances lowered it, and r²SCAN+rVV10 relaxed it to zero stress. This record uses 2 of them.", "check_against_measurements": "This film and charge haven't been checked. In the method's main check, which it missed, singly charged ions' barriers in SiO₂ and As₂Se₃ were about a quarter too low. Six looser comparisons were from 56% too low to 31% too high, and four disputed or doubtful measurements were missed by factors of 2 to 9.", "known_errors": "Cells' barriers scatter by a median 21% of their mean. A missed chain leaves a barrier too high, and a missed site too low. Searched twice as hard from another seed, 11 barriers under 2.8 eV moved by a mean of 7% (37% at worst). Higher ones are usually too high: 11 moved by a mean of 12% (39% at worst), mostly downwards. The RPA, at r²SCAN's structures, differed from 113 full shells' barriers by a mean of 4%, and VASP's r²SCAN from 14 barriers by 1%. In cells four times as large, 9 barriers at charge +1 moved by a mean of 1.4%, and 3 other saddles weren't found again. Real films have rarer and deeper traps, and other defects, than a few small cells do.", "film_alone": {"atoms_in_a_cell": {"Nb": 30, "O": 75}, "density_g_per_cm3": 4.68, "r²SCAN_permittivity_at_Γ_as_a_median_of_three_cells": {"static": 28.26, "optical": 4.8}, "gap_at_Γ_eV": {"r²SCAN": 3.12, "r²SCAN+rVV10": 3.12, "PBEsol": 2.72, "HSE06": 4.12, "DD-PBE0": 4.53}}, "definitions": "A cell's barrier is the highest top on the lowest chain of hops found that takes the guest from its lowest site to a site at least 10 Å away, and counts from the lowest site. The search, in r²SCAN, pulled the guest from the low sites in many directions, ran elastic bands between some of them, converged the saddles that mattered, and relaxed to both sides of each. The other methods were run only at the first site and r²SCAN's one or two highest tops, so they can miss their own highest. It's that atom's own barrier, with no field and no other defect. The charge is the whole cell's, and the barrier has no correction for its images. The film's strain energy is that of its atoms as they stand, with the guest taken away, over the untouched film. Its lasting change compares the last site with the first, each emptied and relaxed. Two of the film's atoms count as bonded up to 0.33 Å over their covalent radii's sum, unless both are Si, Ge, B or P and they share two or more N, O or C neighbours. A bond is listed as broken or made only if their distance also changes by over 0.5 Å, and a metal's contacts with metals, Si or Ge aren't listed.", "this_charge's_mean_energy_over_the_stablest_at_mid-gap_eV": {"r²SCAN": 0.0, "HSE06": 0.0}, "methods_spread_percent_of_r²SCAN's": 9, "methods_agree_on_the_cells'_order": true, "by_cell": {"cell 1": {"search": "11 paths that a learned potential proposed, 224 pulls and 15 bands met 179 sites and 51 converged saddles, in 11,015 force calls, of which the last 3,942 gained little or nothing.", "r²SCAN": {"lowest_site": {"film's_bonds_changed": {"broken": {"Nb–O": 2}, "made": {"Nb–O": 6}}, "neighbours_Å": "O 1.86, O 1.99, O 2.04, O 2.04, O 2.12, O 2.14", "guest's_Bader_charge_e": 1.89, "cell's_moment_μB": 5.0, "guest's_Hirshfeld_moment_μB": 4.07, "highest_filled_level": {"over_the_film's_valence_edge_eV": -0.07, "share_on_the_guest": 0.28}, "lowest_empty_level": {"over_the_film's_valence_edge_eV": 1.93, "share_on_the_guest": 0.74}, "film's_strain_energy_eV": 3.48, "atoms_within_3.6_Å_of_the_guest_xyz": "O -1.84 -0.20 0.18; O 0.48 -1.61 1.07; O 1.83 0.80 0.42; O -0.04 0.96 -1.80; O -0.46 1.54 1.37; O 0.24 -1.58 -1.43; Nb 1.28 1.87 2.08; O 1.28 -0.02 2.87; Nb -2.54 1.70 0.90; Nb 0.75 -0.49 -3.07; O 2.31 0.20 -2.21; O -1.97 2.56 -0.63; Nb 3.25 -0.25 -0.56; Nb 1.02 -3.15 -0.22; O 2.62 -2.00 -0.51; Nb -0.45 2.87 -1.90; O -1.49 -0.77 -3.04"}, "highest_top": {"distance_from_the_lowest_site_Å": 8.6, "film's_bonds_changed_since_then": {"broken": {"Nb–O": 5}, "made": {"Nb–O": 1}}, "neighbours_Å": "O 1.83, O 1.88, O 1.94, O 1.99, O 2.37, O 2.43", "guest's_Bader_charge_e": 1.78, "cell's_moment_μB": 5.0, "guest's_Hirshfeld_moment_μB": 3.97, "highest_filled_level": {"over_the_film's_valence_edge_eV": 0.12, "share_on_the_guest": 0.3}, "lowest_empty_level": {"over_the_film's_valence_edge_eV": 1.79, "share_on_the_guest": 0.73}, "film's_strain_energy_eV": 4.68, "atoms_within_3.6_Å_of_the_guest_xyz": "O 1.71 0.49 0.42; O -1.28 -1.06 -0.87; O -1.46 1.28 0.09; O -0.28 -0.17 1.96; O 0.37 1.61 -1.70; O 0.89 -2.26 -0.09; Nb -2.54 0.01 1.16; Nb -0.16 -2.15 -1.93; Nb 2.31 1.37 -1.25; Nb 1.47 0.75 2.54; O 0.47 2.68 1.46; O 1.44 -1.31 -2.45; O -2.21 -1.93 1.71; Nb -1.33 3.05 1.18"}, "hops": [{"top_eV": 1.6, "neighbours_at_the_top_Å": "O 1.80, O 1.91, O 2.04, O 2.08, O 2.40", "next_site_eV": 0.96, "neighbours_there_Å": "O 1.89, O 1.98, O 2.03, O 2.05, O 2.12", "guest_moves_Å": 2.7, "film's_largest_move_Å": 0.9}, {"top_eV": 1.66, "neighbours_at_the_top_Å": "O 1.82, O 1.92, O 1.93, O 2.27", "next_site_eV": 0.99, "neighbours_there_Å": "O 1.82, O 1.92, O 1.96, O 1.97", "guest_moves_Å": 2.1, "film's_largest_move_Å": 0.6}, {"top_eV": 1.59, "neighbours_at_the_top_Å": "O 1.77, O 1.87, O 1.90, O 2.50", "next_site_eV": 0.1, "neighbours_there_Å": "O 1.86, O 1.99, O 2.02, O 2.07, O 2.10, O 2.35", "guest_moves_Å": 2.4, "film's_largest_move_Å": 0.5}, {"top_eV": 0.9, "top_is": "the highest point of a pull or a band, as no saddle converged", "neighbours_at_the_top_Å": "O 1.87, O 1.90, O 1.96, O 2.10, O 2.12, O 2.58", "next_site_eV": 0.25, "neighbours_there_Å": "O 1.88, O 1.94, O 1.94, O 1.97, O 2.04", "guest_moves_Å": 1.4, "film's_largest_move_Å": 1.2, "lesser_sites_passed": 4}, {"top_eV": 1.89, "neighbours_at_the_top_Å": "O 1.83, O 1.88, O 1.94, O 1.99, O 2.37, O 2.43", "next_site_eV": 0.35, "neighbours_there_Å": "O 1.83, O 1.92, O 1.94, O 1.99, O 2.01, O 2.51", "guest_moves_Å": 4.8, "film's_largest_move_Å": 1.0, "lesser_sites_passed": 5}, {"top_eV": 1.67, "neighbours_at_the_top_Å": "O 1.91, O 2.01, O 2.01, O 2.02, O 2.12, O 2.56", "next_site_eV": 1.66, "neighbours_there_Å": "O 1.91, O 2.04, O 2.07, O 2.07, O 2.10, O 2.28", "guest_moves_Å": 2.4, "film's_largest_move_Å": 0.8, "lesser_sites_passed": 1}], "film's_bonds_changed_at_the_end": {"broken": {"Nb–O": 7}, "made": {"Nb–O": 4}}, "lasting_change_in_the_film_eV": -0.27}}, "cell 2": {"search": "243 pulls and 11 bands met 145 sites and 28 converged saddles, in 9,720 force calls, of which the last 3,911 gained little or nothing.", "r²SCAN": {"lowest_site": {"film's_bonds_changed": {"broken": {"Nb–O": 3}, "made": {"Nb–O": 5}}, "neighbours_Å": "O 1.88, O 1.91, O 1.94, O 1.98, O 2.06", "guest's_Bader_charge_e": 1.83, "cell's_moment_μB": 5.0, "guest's_Hirshfeld_moment_μB": 4.03, "highest_filled_level": {"over_the_film's_valence_edge_eV": 0.29, "share_on_the_guest": 0.3}, "lowest_empty_level": {"over_the_film's_valence_edge_eV": 2.22, "share_on_the_guest": 0.77}, "film's_strain_energy_eV": 3.46, "atoms_within_3.6_Å_of_the_guest_xyz": "O 0.74 1.26 1.19; O -0.02 -0.10 -1.91; O -0.07 -1.83 0.63; O -1.94 -0.39 -0.16; O 1.98 -0.55 -0.20; O -1.17 -0.52 2.54; Nb -1.98 -0.26 -2.07; Nb 2.73 0.35 1.30; Nb -1.90 -2.08 1.28; Nb 1.89 -1.13 -2.19; O -1.62 2.11 1.74; Nb -0.19 1.16 2.98; O 1.00 -2.72 -1.57; O 1.65 0.16 3.13; O -2.41 1.86 -1.87"}, "highest_top": {"distance_from_the_lowest_site_Å": 9.4, "film's_bonds_changed_since_then": {"broken": {"Nb–O": 7}, "made": {"Nb–O": 6}}, "neighbours_Å": "O 1.74, O 1.79, O 1.81", "guest's_Bader_charge_e": 1.77, "cell's_moment_μB": 5.0, "guest's_Hirshfeld_moment_μB": 3.99, "highest_filled_level": {"over_the_film's_valence_edge_eV": 0.14, "share_on_the_guest": 0.32}, "lowest_empty_level": {"over_the_film's_valence_edge_eV": 1.64, "share_on_the_guest": 0.83}, "film's_strain_energy_eV": 5.3, "atoms_within_3.6_Å_of_the_guest_xyz": "O -1.07 -1.35 0.27; O 0.41 1.44 -0.98; O 1.20 0.34 1.31; O -0.38 2.65 1.44; Nb 1.48 2.43 1.30; Nb 0.40 1.36 -2.88; O 1.89 0.10 -2.59; O -0.20 -1.31 2.96; Nb -1.59 -2.18 1.89; O -2.79 1.38 1.30; Nb 1.52 -0.58 3.12"}, "hops": [{"top_eV": 2.07, "neighbours_at_the_top_Å": "O 1.83, O 1.93, O 1.98, O 2.06", "next_site_eV": 0.57, "neighbours_there_Å": "O 1.90, O 1.91, O 1.92, O 1.97, O 2.03", "guest_moves_Å": 0.1, "film's_largest_move_Å": 2.7, "lesser_sites_passed": 4}, {"top_eV": 1.67, "neighbours_at_the_top_Å": "O 1.82, O 1.83, O 1.83, O 2.48", "next_site_eV": 0.88, "neighbours_there_Å": "O 1.98, O 1.99, O 2.00, O 2.02, O 2.05, O 2.28", "guest_moves_Å": 4.2, "film's_largest_move_Å": 0.5, "lesser_sites_passed": 3}, {"top_eV": 2.0, "neighbours_at_the_top_Å": "O 1.86, O 1.88, O 1.89, O 2.00", "next_site_eV": 0.8, "neighbours_there_Å": "O 1.95, O 1.99, O 2.02, O 2.10, O 2.10, O 2.17", "guest_moves_Å": 3.1, "film's_largest_move_Å": 0.6, "lesser_sites_passed": 1}, {"top_eV": 1.76, "neighbours_at_the_top_Å": "O 1.83, O 1.84, O 1.86, O 2.56", "next_site_eV": 0.66, "neighbours_there_Å": "O 1.85, O 1.86, O 1.89, O 1.95", "guest_moves_Å": 2.9, "film's_largest_move_Å": 0.9, "lesser_sites_passed": 4}, {"top_eV": 1.87, "top_is": "the highest point of a pull or a band, as no saddle converged", "neighbours_at_the_top_Å": "O 1.94, O 1.95, O 1.95, O 1.97, O 1.98", "next_site_eV": 1.0, "neighbours_there_Å": "O 1.83, O 1.87, O 1.97, O 1.98, O 2.10", "guest_moves_Å": 6.8, "film's_largest_move_Å": 2.0, "lesser_sites_passed": 6}, {"neighbours_at_the_top_Å": "O 1.74, O 1.79, O 1.81", "next_site_eV": 0.49, "neighbours_there_Å": "O 1.98, O 1.98, O 2.00, O 2.02, O 2.09, O 2.13", "guest_moves_Å": 3.0, "film's_largest_move_Å": 0.8}], "film's_bonds_changed_at_the_end": {"broken": {"Nb–O": 7}, "made": {"Nb–O": 4}}, "lasting_change_in_the_film_eV": 0.28}}}, "run_times": ["further relaxations at one charge, in r²SCAN at the searches' cutoff, in our DFT code, 2 runs (106 atoms): 154 to 183 s each on one H100.", "a stretch of the search for hops, in r²SCAN at the searches' cutoff, in our DFT code, 3 runs (106 atoms): 777 to 1,827 s each on one H100.", "searches for saddles and their ends with a learned potential, and not DFT, 2 runs (106 atoms): 578 to 606 s each on one shared H100.", "saddles from proposed paths, in r²SCAN at the searches' cutoff, in our DFT code (106 atoms): 363 s on one H100.", "bands that could complete a lower chain, in r²SCAN at the searches' cutoff, in our DFT code (106 atoms): 55 s on one H100.", "single points in r²SCAN, with the search for lower states, in our DFT code, 8 runs (105 to 106 atoms): 86 to 1,018 s each on 8 vCPUs (AMD EPYC 9755).", "single points in r²SCAN, then r²SCAN+rVV10, then PBEsol, with the search for lower states, in our DFT code, 5 runs (106 atoms): 354 to 549 s each on 8 vCPUs (AMD EPYC 9755).", "single points in HSE06, then DD-PBE0, with the search for lower states, in our DFT code, 5 runs (106 atoms): 27 to 39 s each on one H100.", "relaxations of the film with the guest taken out, in r²SCAN at the searches' cutoff, in our DFT code, 2 runs (105 atoms): 522 to 576 s each on 4 vCPUs (AMD EPYC 9755)."]}